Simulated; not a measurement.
{"formula": "Sb2S3", "space_group": "P-1", "property": "electronic permittivity and Born charges", "method": {"name": "HSE06 perturbation theory, with the ions held, on the structure from r²SCAN+rVV10", "program": "dft", "known_error": "In our tests of HSE06 on 19 crystals without moments, the electronic permittivity was typically 2% from the measured one, and at worst 35% too low."}, "notes": ["Those differ slightly, which adds to the error of any difference between the runs, and can by itself fail a check.", "The indices and the reflectance, at normal incidence, hold well below the gap and above the vibrations, and the polarisability is by Clausius and Mossotti's relation. A single permittivity is a mean over directions, and the single index and the reflectance follow from the mean electronic permittivity. The principal indices are listed lowest first, and the birefringence is their spread.", "Tensors have x along a and y in the plane of a and b, and a Born tensor is that of the atom at its site's listed position, with a row for each direction of the field. An element's sites are numbered in the structure's order.", "The structure's stability wasn't tested in HSE06.", "The values leave out spin–orbit coupling.", "The remaining notes are on the crystal's structure and ground state.", "The gap in r²SCAN+rVV10 is typically 20 to 30% too narrow, by our tests."], "caution": "The crystal's structure or ground state is in some doubt; see the notes after the results.", "values": {"electronic_permittivity": 6.56, "refractive_index": 2.56, "principal_refractive_indices": [2.448, 2.598, 2.634], "birefringence": 0.187, "reflectance_below_the_gap": 0.192, "electronic_polarisability_Å3_per_formula_unit": 21.7, "electronic_permittivity_tensor": [[6.82, 0.05, -0.18], [0.05, 6.78, -0.21], [-0.18, -0.21, 6.08]], "born_charges_e": [{"site": "Sb1", "mean": 3.05, "tensor": [[3.08, 1.05, 0.74], [-0.28, 3.16, -0.94], [-0.16, -0.36, 2.92]]}, {"site": "Sb2", "mean": 2.66, "tensor": [[2.85, 0.29, 0.37], [-0.33, 2.76, 0.65], [-0.17, -0.04, 2.37]]}, {"site": "Sb3", "mean": 2.63, "tensor": [[2.92, -0.52, -0.56], [0.32, 2.88, 0.62], [-0.29, -0.05, 2.08]]}, {"site": "Sb4", "mean": 2.88, "tensor": [[3.26, -0.67, -0.89], [0.45, 3.47, -0.69], [0.06, -0.16, 1.89]]}, {"site": "S1", "mean": -1.97, "tensor": [[-1.12, 0.32, 0.14], [0.43, -2.64, 0.97], [0.46, 0.38, -2.14]]}, {"site": "S2", "mean": -2.03, "tensor": [[-2.62, -0.79, -0.69], [-0.94, -1.43, -0.15], [-0.24, 0.26, -2.05]]}, {"site": "S3", "mean": -1.91, "tensor": [[-2.44, -0.78, -1.19], [-0.66, -2.17, -0.46], [-0.41, -0.17, -1.13]]}, {"site": "S4", "mean": -1.7, "tensor": [[-0.99, -0.23, 0.28], [-0.47, -2.59, 0.9], [0, 0.23, -1.53]]}, {"site": "S5", "mean": -1.8, "tensor": [[-2.53, 0.74, 0.75], [0.89, -1.36, -0.28], [0.36, 0, -1.53]]}, {"site": "S6", "mean": -1.79, "tensor": [[-2.42, 0.59, 1.06], [0.6, -2.09, -0.61], [0.4, -0.09, -0.88]]}]}, "measured": ["Measured on Sb2S3 (Pnma): electronic permittivity 7.2 (in the basal plane, 320 K, infrared reflectance).", "Measured on Sb2S3 (orthorhombic, Pnma): electronic permittivity 7.2 (in the basal plane).", "Measured on Sb2S3 (amorphous): refractive index 2.943 (at 800 nm, ellipsometry).", "Measured on Sb2S3 (Pnma): refractive index 3.308 (at 1550 nm, crystalline state, ellipsometry).", "Measured on Sb2S3 (amorphous): refractive index 3.148 (at 633 nm, ellipsometry).", "Measured on Sb2S3 (stibnite, Pnma): size of the birefringence 0.75 (single crystal, at 589 nm, difference of two measured principal indices).", "Measured on Sb2S3 (stibnite, Pnma): size of the birefringence 0.37 (single crystal, at 431 nm, difference of two measured principal indices).", "Measured on Sb2S3 (stibnite, Pnma): size of the birefringence 0.61 (single crystal, at 610 nm, difference of two measured principal indices)."], "structure": {"cell": {"a": 6.211, "b": 8.804, "c": 10.501, "alpha": 100.19, "beta": 97.85, "gamma": 89.09}, "sites": [["Sb", "2i", 0.0624, 0.1378, 0.1507], ["Sb", "2i", 0.1632, 0.8184, 0.3454], ["Sb", "2i", 0.42, 0.6965, 0.6632], ["Sb", "2i", 0.3882, 0.3664, 0.8343], ["S", "2i", 0.0593, 0.0904, 0.3766], ["S", "2i", 0.0383, 0.27, 0.8752], ["S", "2i", 0.2321, 0.394, 0.2366], ["S", "2i", 0.2777, 0.4308, 0.6141], ["S", "2i", 0.3106, 0.7678, 0.8841], ["S", "2i", 0.4879, 0.892, 0.2608]], "relaxed_in": "r²SCAN+rVV10", "starting_structure": "a guess, made by putting other elements into another crystal's structure, and relaxing or resizing it with learned potentials"}, "ground_state": {"method": "r²SCAN+rVV10", "program": "dft", "energy_above_hull_meV_per_atom": 39, "magnetic_order": "none"}, "notes_on_the_results": {"notes": ["The field's first k-mesh was too coarse, so HSE06's response is from a finer one.", "Light that passes straight through the layers has indices of 2.597 and 2.616, which differ by 0.019.", "The remaining notes are on the crystal's structure and ground state.", "The crystal lies 39 meV per atom above another structure of this formula, one from the Materials Project in space group Pnma, whose strongest bonds, judged by their lengths, form chains."]}, "run_times": {"this_property": ["HSE06 single point (20 atoms, 12 k-points): 28 s on 16 vCPUs (AMD EPYC).", "HSE06 DFPT permittivity and Born charges with their ground state (20 atoms, 12 k-points): 21 min on 32 vCPUs (AMD EPYC).", "r²SCAN DFPT permittivity and Born charges with their ground state (20 atoms, 12 k-points): 2.0 min on 16 vCPUs (AMD EPYC).", "r²SCAN DFPT permittivity and Born charges with their ground state (20 atoms, 36 k-points, further k-points of its own for the field's response): 57 s on 16 vCPUs (AMD EPYC).", "HSE06 DFPT permittivity and Born charges with their ground state (20 atoms, 40 k-points, further k-points of its own for the field's response): 5.8 min on 32 vCPUs (AMD EPYC).", "Together these used 15 vCPU-hours."]}}